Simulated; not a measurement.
{"formula": "Re", "space_group": "P6_3/mmc", "property": "the elastic constants, and the bulk, shear and Young's moduli, in a hybrid", "method": {"name": "small strains in a hybrid, starting from the crystal as relaxed in r²SCAN0", "program": "dft", "run_in": "r²SCAN0", "as_run": ["The DFT code strained the relaxed crystal in r²SCAN0. Its stresses are corrected for a coarse k-mesh by runs of r²SCAN. r²SCAN has next to no gap there, so that correction is rough. With unscreened exchange a metal's shear constants may be further off."], "in_general": "The crystal is strained slightly along each independent direction, in the hybrid that relaxed it and its own magnetic order. Each cell's atoms are relaxed on a coarse k-mesh, and r²SCAN's change of stress on a fine one corrects for that, except in a magnetic or correlated insulator, or where a strain nearly closes r²SCAN's gap. The moduli are Hill's means at 0 K. The DFT code relaxes the crystal and each strained cell's atoms, and gives the stresses. Our own scripts combine them and fit the constants."}, "caution": "Some of these results are doubtful; see the notes after them.", "values": {"bulk_modulus_in_GPa": 425, "shear_modulus_in_GPa": 201, "Young's_modulus_in_GPa": 520}, "structure": {"cell": {"a": 2.739, "c": 4.436}, "sites": [["Re", "2c", "1/3", "2/3", 0.25]], "relaxed_in": "r²SCAN0", "starting_structure": "a measured one from the Crystallography Open Database"}, "notes_on_the_results": {"notes": ["The DFT code strained the relaxed crystal in r²SCAN0. Its stresses are corrected for a coarse k-mesh by runs of r²SCAN. r²SCAN has next to no gap there, so that correction is rough. With unscreened exchange a metal's shear constants may be further off.", "Elastic constants in GPa (atoms relaxed under strains of about 2%, x along a and y in the plane of a and b): C₁₁ = 773, C₁₂ = 293, C₁₃ = 222, C₃₃ = 805, C₄₄ = 138.", "A polycrystal, by Hill's mean: bulk modulus 425 GPa, shear modulus 201 GPa, Young's modulus 520 GPa, Poisson's ratio 0.30.", "With 2,560 k-points on the coarse mesh in place of 1,764, the bulk and shear moduli are 423 and 205 GPa, and single strains' stiffnesses move by up to 4%.", "Held at the hybrid's lattice and not its own, and with its atoms relaxed, r²SCAN gives a bulk modulus of 424 GPa and a shear modulus of 195 GPa."], "on_the_method": {"caveats": ["With 2,560 k-points on the coarse mesh in place of 1,764, the bulk and shear moduli are 423 and 205 GPa, and single strains' stiffnesses move by up to 4%."]}}, "run_times": {"this_calculation": ["r²SCAN relaxation in a fixed cell for the elastic constants, 5 runs (2 atoms, 17,100 k-points): from 7 s (1 step) to 1.8 min (8 steps) on 16 vCPUs, summing to 2.7 min.", "r²SCAN0 relaxation in a fixed cell for the elastic constants, 4 runs (2 atoms, 1,764 k-points): from 33 s (1 step) to 7.5 min (12 steps) on 16 vCPUs (AMD EPYC), summing to 15 min.", "r²SCAN single point for the elastic constants, 10 runs (2 atoms): from 2 s (1,764 k-points) to 7 s (17,100 k-points) on 4 vCPUs, summing to 41 s.", "r²SCAN single point for the elastic constants, 2 runs (2 atoms, 17,100 k-points): 15 to 16 s each on 16 vCPUs (Intel Xeon).", "r²SCAN0 single point for the elastic constants, 4 runs (2 atoms, 2,560 k-points): 40 s to 6.4 min each on 16 vCPUs, summing to 12 min.", "Together these used 8.1 vCPU-hours."]}}